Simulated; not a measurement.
{"formula": "Sc4Cr2Si3C3", "space_group": "C2/c", "property": "Bader charges", "method": {"name": "r²SCAN, with Bader's analysis of the density", "program": "our DFT code", "known_error": "In our tests on over 100 crystals, our DFT code's and VASP's mean charges of an element differed by 0.01 e in the median, and by about 0.3 e at most, in perchlorates, where our DFT code's match a calculation with all the electrons."}, "notes": ["A Bader charge is not an oxidation state: in a salt it's usually smaller, and in an alloy it also counts how the atoms share the space.", "Our own script averages the atoms' charges, and gives any maximum of the density on a bond between two like atoms of a non-metal or metalloid to those atoms.", "Electrons between the atoms, as in an electride, count as an atom's unless the density has a maximum there.", "The remaining notes are on the crystal's structure and ground state.", "r²SCAN puts the magnetic metals Cr, Fe and Co too low in energy beside many of their compounds, so one that has been made can seem unstable, most of all where that element is among its competing phases.", "r²SCAN can give a metal moments that are too large, or that the real one lacks, and can choose the wrong order."], "values": {"mean_charges_e": {"Sc": 1.62, "Cr": 1.04, "Si": -1.0, "C": -1.85}, "mean_basin_volumes_Å3": {"Sc": 10.1, "Cr": 9.9, "Si": 21.9, "C": 13.8}}, "structure": {"cell": {"a": 9.519, "b": 5.523, "c": 13.125, "beta": 103.98}, "sites": [["Sc", "8f", 0.1169, 0.0772, 0.0998], ["Sc", "8f", 0.2133, 0.0864, 0.4002], ["Cr", "8f", 0.0615, 0.413, 0.9219], ["Si", "4e", 0, 0.8363, 0.25], ["Si", "8f", 0.1268, 0.4595, 0.2489], ["C", "4c", 0.25, 0.25, 0], ["C", "8f", 0.0772, 0.2685, 0.5]], "relaxed_in": "r²SCAN", "starting_structure": "a calculated one from the Open Quantum Materials Database"}, "ground_state": {"method": "r²SCAN", "program": "our DFT code", "energy_above_hull_meV_per_atom": 56, "magnetic_order": "antiferromagnetic"}, "run_times": {"this_property": ["Our DFT code, r²SCAN single point with Bader charges (24 atoms, 300 k-points, spin-polarised): 5.6 min on 16 vCPUs (Intel Xeon)."]}}